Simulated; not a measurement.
{"formula": "TbFe3(BO3)4", "space_group": "R32", "property": "altermagnetism and spin splitting", "method": {"name": "r²SCAN+U (U = 2.5 eV on Fe)", "program": "our DFT code", "known_error": "Its classing of a given order agreed with a second analysis for all 137 antiferromagnets in our tests, so it is as sure as the calculated order and structure."}, "notes": ["The class leaves out the moments of the 4f electrons that are held in the core, and so holds only while those have no order of their own.", "The remaining notes are on the crystal's structure and ground state.", "Tb is calculated as trivalent, with its 4f electrons held in the core, so their moment and levels are left out. Its PAW file is pslibrary's, regenerated with an added f projector that was set by agreement with VASP.", "Tb's filled 4f level can really lie above the anions' bands, and narrow the gap greatly.", "In our tests on oxides, the gap in r²SCAN with a U missed measured ones by 0.5 eV on average, and was about as often too wide as too narrow.", "r²SCAN+U can choose the wrong magnetic order, or give one to a crystal that really has none."], "values": {"is_altermagnet_without_4f_moments": false, "largest_spin_moment_within_a_sphere_without_4f_moments_μB": 4.04}, "structure": {"cell": {"a": 9.56, "c": 7.58}, "sites": [["Tb", "3a", 0, 0, 0], ["Fe", "9d", 0.4518, 0, 0], ["B", "3b", 0, 0, 0.5], ["B", "9e", 0.5504, 0, 0.5], ["O", "9e", 0.1438, 0, 0.5], ["O", "9e", 0.4069, 0, 0.5], ["O", "18f", 0.0231, 0.8133, 0.1812]], "relaxed_in": "r²SCAN+U (U = 2.5 eV on Fe)", "starting_structure": "a calculated one from the Materials Project"}, "ground_state": {"method": "r²SCAN+U", "program": "our DFT code", "energy_above_hull_meV_per_atom": 19, "magnetic_order_without_4f_moments": "antiferromagnetic"}, "notes_on_the_results": {"notes": ["In the calculated order, spins are opposed in all of the Fe–Fe pairs at 3.20 Å and in all at 4.36 Å. The real crystal's pattern can be another.", "It isn't an altermagnet, since a translation takes one spin's atoms to the other's, which makes the two spins' bands the same at every k-point. None of the orders that were searched is one."]}}